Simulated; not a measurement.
{"formula": "HfTiN2", "space_group": "I4_1/amd", "property": "Raman spectrum", "method": {"name": "harmonic modes at Γ, from force constants by perturbation theory in r²SCAN", "program": "The DFT code, with our own scripts for the modes and their symmetries", "known_error": "In our tests on 8 metals, half of 23 measured Raman lines were met within 2.1%, but three were 13 to 15% off."}, "notes": ["Only a few kinds of bond are examined in naming a mode's motion, so it may also stretch others.", "The lines' areas aren't calculated.", "The k-points can move a metal's low modes far: in our tests a denser mesh raised one by half in one metal, and made a large imaginary one real in another.", "The values leave out spin–orbit coupling."], "caution": "Some of these results are doubtful; see the notes after them.", "values": {"lines_allowed_by_symmetry": 8, "strongest_line_cm-1": null, "strongest_line_percent_of_area": null, "strongest_line_efficiency_1e-9_per_cm_per_sr": null, "total_efficiency_1e-9_per_cm_per_sr": null, "lines": [{"frequency_cm-1": 128, "symmetry": "B1g", "kinetic_energy_and_motion": "Ti 50%, Hf 50%"}, {"frequency_cm-1": 162, "symmetry": "Eg", "kinetic_energy_and_motion": "Hf 98%"}, {"frequency_cm-1": 216, "symmetry": "B1g", "kinetic_energy_and_motion": "Hf 50%, Ti 49%"}, {"frequency_cm-1": 247, "symmetry": "Eg", "kinetic_energy_and_motion": "Ti 97%"}, {"frequency_cm-1": 467, "symmetry": "Eg", "kinetic_energy_and_motion": "N 97%; stretches Ti–N"}, {"frequency_cm-1": 512, "symmetry": "B1g", "kinetic_energy_and_motion": "N 99%; stretches Hf–N and Ti–N"}, {"frequency_cm-1": 525, "symmetry": "A1g", "kinetic_energy_and_motion": "N 100%; stretches Hf–N and Ti–N"}, {"frequency_cm-1": 556, "symmetry": "Eg", "kinetic_energy_and_motion": "N 98%; stretches Hf–N"}], "optical_modes_by_where_symmetry_allows_them": {"Raman": "A1g + 3B1g + 4Eg", "infrared": "2A2u + 3Eu", "neither Raman nor infrared": "B2u"}}, "structure": {"origin_choice": 2, "cell": {"a": 4.407, "c": 8.779}, "sites": [["Hf", "4a", 0, 0.75, 0.125], ["Ti", "4b", 0, 0.25, 0.375], ["N", "8e", 0, 0.25, 0.1267]], "relaxed_in": "r²SCAN", "starting_structure": "a calculated one from the Alexandria database"}, "ground_state": {"method": "r²SCAN", "program": "dft", "energy_above_hull_meV_per_atom": 39, "magnetic_order": "none"}, "notes_on_the_results": {"notes": ["In r²SCAN the crystal has no gap, so any laser would be in resonance.", "A separate calculation of its harmonic spectrum, by frozen waves, found no imaginary mode at its own wavevectors."]}, "run_times": {"this_property": ["r²SCAN DFPT Γ-point phonons with their ground state (8 atoms, 1,024 k-points): 6.0 min on 16 vCPUs (AMD EPYC)."]}}